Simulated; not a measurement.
{"formula": "Ti3Nb3Sb2", "space_group": "Pmm2", "property": "Bader charges", "method": {"name": "r²SCAN, with Bader's analysis of the density", "program": "our DFT code", "known_error": "In our tests on over 100 crystals, our DFT code's and VASP's mean charges of an element differed by 0.01 e in the median, and by about 0.3 e at most, in perchlorates, where our DFT code's match a calculation with all the electrons."}, "notes": ["Sites are numbered by element in the order of the structure's list, and are given only where an element's atoms differ by 0.05 e or more.", "A Bader charge is not an oxidation state: in a salt it's usually smaller, and in an alloy it also counts how the atoms share the space.", "Our own script averages the atoms' charges, and gives any maximum of the density on a bond between two like atoms of a non-metal or metalloid to those atoms.", "Electrons between the atoms, as in an electride, count as an atom's unless the density has a maximum there.", "The values leave out spin–orbit coupling."], "caution": "The crystal's structure or ground state is in some doubt; see the notes after the results.", "values": {"mean_charges_e": {"Ti": 0.86, "Nb": 0.09, "Sb": -1.44}, "charges_of_unlike_sites_e": {"Ti1": 0.97, "Ti2": 0.81, "Nb1": -0.06, "Nb2": 0.17}, "mean_basin_volumes_Å3": {"Ti": 12.6, "Nb": 18.4, "Sb": 25.6}}, "structure": {"cell": {"a": 5.27, "b": 5.251, "c": 5.218}, "sites": [["Ti", "1a", 0, 0, 0], ["Ti", "2f", 0.2514, 0.5, 0.256], ["Nb", "1a", 0, 0, 0.4973], ["Nb", "2h", 0.5, 0.2552, 0.744], ["Sb", "1b", 0, 0.5, 0.7562], ["Sb", "1c", 0.5, 0, 0.2435]], "relaxed_in": "r²SCAN", "starting_structure": "a calculated one from the Open Quantum Materials Database"}, "ground_state": {"method": "r²SCAN", "program": "our DFT code", "energy_above_hull_meV_per_atom": 23, "magnetic_order": "antiferromagnetic"}, "notes_on_the_results": {"notes": ["The remaining notes are on the crystal's structure and ground state.", "Another structure of this formula, one from OQMD in space group R32, lies 19 meV per atom below the crystal.", "Only some starts reach its moments, and DFT often gives such a metal moments that the real one lacks, so this one's may not be real."]}, "run_times": {"this_property": ["Our DFT code, r²SCAN single point with Bader charges (16 atoms, 320 k-points, spin-polarised): 56 s on 16 vCPUs (AMD EPYC)."]}}